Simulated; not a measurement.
{"formula": "Ni2MnGa", "space_group": "Fm-3m", "property": "relaxed structure and ground state", "method": {"name": "LAK", "program": "VASP 6.6.1", "in_general": "The crystal is relaxed with density functional theory in VASP, a plane-wave PAW code, using LAK, a meta-GGA functional, with spin. DFT starts from a learned potential's guess (PET-MAD or PET-OMat) where that lies near the starting structure, and from the starting structure too where the guess goes far. A few collinear magnetic orders are tried wherever a moment survives, and the relaxation keeps the starting symmetry unless such an order lowers it. All this is at 0 K, for perfectly ordered crystals, without zero-point energy, spin–orbit coupling, a Hubbard U or long-range dispersion forces. VASP gives the energies, forces and stresses, and our own optimiser moves the atoms and the cell, with the stress corrected for the finite cutoff."}, "values": {"volume_Å3_per_atom": 12.81, "density_g_per_cm3": 7.85, "formation_energy_eV_per_atom": -0.359, "band_gap_eV": 0.0, "magnetic_order": "ferromagnetic", "net_spin_moment_μB_per_formula_unit": 5.57, "largest_atomic_spin_moment_μB": 3.86}, "structure": {"cell": {"a": 5.895}, "sites": [["Ni", "8c", 0.25, 0.25, 0.25], ["Mn", "4a", 0, 0, 0], ["Ga", "4b", 0.5, 0.5, 0.5]], "relaxed_in": "LAK", "starting_structure": "a calculated one from the Materials Project", "before_relaxation": {"space_group": "Fm-3m", "cell": {"a": 5.768}, "sites": [["Ni", "8c", 0.25, 0.25, 0.25], ["Mn", "4a", 0, 0, 0], ["Ga", "4b", 0.5, 0.5, 0.5]]}}, "notes_on_the_results": {"notes": ["Relaxed Ni₂MnGa: space group Fm-3m, 4 atoms in the primitive cell, 12.81 Å³ per atom, 7.85 g/cm³", "Neighbours: Ni has 4 Mn at 2.55 Å, 4 Ga at 2.55 Å and 6 Ni at 2.95 Å. Mn has 8 Ni at 2.55 Å and 6 Ga at 2.95 Å. Ga has 8 Ni at 2.55 Å and 6 Mn at 2.95 Å.", "Formation energy: −0.359 eV per atom, from ferromagnetic fcc Ni (space group Fm-3m), antiferromagnetic δ-Mn (space group Im-3m, not its usual form) and α-Ga (space group Cmce).", "Magnetism: ferromagnetic, with a net moment of 5.57 μB per formula unit (μ₀M = 1.268 T). The moments within atomic spheres, whose radii are about 0.4 of each atom's shortest bond and so grow with it, are Ni 0.91, Mn 3.86 μB.", "This is the lowest state found from six collinear starts. On the structure relaxed from parallel spins, rougher runs with fewer k-points give the states these energies in meV per Ni or Mn atom, by the share of Mn–Mn pairs that are opposed: parallel, 0; 1/4 at 4.17 Å and half at 5.89 Å, +40; half at 4.17 Å and all at 5.89 Å, +86; 2/3 at 4.17 Å and 1/3 at 5.89 Å, +108. With each relaxed and with the full k-points, the best other state of short period lies 84 meV per Ni or Mn atom higher. An order that turns over less often, as with two layers up and two down, or unevenly, as with one spin in four, lies closer to parallel spins, at +37 meV per Ni or Mn atom with the full k-points, but isn't counted as the best other state. The list leaves out further states, from +123 up.", "Band gap (LAK): none, so it is a metal. The density of states at the Fermi level, averaged over about 0.1 eV, is 0.63 per eV per atom. Its spin polarisation is 55%, in favour of the minority spin."]}, "run_times": {"this_calculation": ["VASP, LAK single point, 7 runs (spin-polarised, light settings): from 53 s (4 atoms, 5×5×5 k-mesh) to 38 min (16 atoms, 128 k-points) on 4 vCPUs, summing to 63 min.", "VASP, LAK single point, 3 runs (spin-polarised): from 10 min (8 atoms, 500 k-points) to 19 min (16 atoms, 128 k-points, light settings) on 16 vCPUs (AMD EPYC), summing to 48 min.", "The learned potential PET-OMat, finite-difference Hessian to precondition DFT's relaxation, 4 runs: from 10 s to 11 s (both of those: 4 atoms) on 4 vCPUs (AMD EPYC), summing to 41 s.", "VASP, LAK relaxation (4 atoms, 432 k-points, spin-polarised, 4 steps): 6.5 min on 4 vCPUs (AMD EPYC).", "VASP, LAK relaxation, 3 runs (spin-polarised): from 6.5 min (4 atoms, 13×13×13 k-mesh, 3 steps) to 38 min (16 atoms, 98 k-points, 6 steps) on 16 vCPUs (AMD EPYC), summing to 79 min.", "VASP, LAK single point with band energies (4 atoms, 13×13×13 k-mesh, bands at 96 k-points, spin-polarised): 5.1 min on 16 vCPUs (AMD EPYC).", "Together these used 40 vCPU-hours."]}}